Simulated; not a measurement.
{"formula": "BiScIn2O6", "space_group": "R3", "property": "relaxed structure and formation energy", "method": {"name": "r²SCAN", "program": "dft", "known_error": "On oxides and halides in our tests, it missed measured formation enthalpies by 0.07 eV per atom and volumes by 1% on average. Its competing phases and elements may have used one too. Put on one zero, their energies agreed within 0.13 meV per atom in nine of ten, but about one magnetic run in fifty ended in another state."}, "notes": ["A learned potential took the relaxation's first steps, and DFT finished it. No distortion of lower symmetry was looked for, except any that an order of spins or orbitals brings, so the crystal may be unstable against one.", "The values with spin–orbit coupling rest on a further run, with no atom moved. All the others leave it out. In our tests on four compounds of Pb, formation energies lay 0.12 eV per atom below measured enthalpies on average without the coupling, and 0.03 below with it.", "The hull is built from a list of measured and predicted phases of these elements, in the same method. Most of those were relaxed by a learned potential and then loosely by DFT, which in a few left the potential's cell as it was.", "In our tests the cohesive energies of 22 transition metals missed by 0.4 eV per atom on average, and a compound carries its elements' errors in proportion.", "Without spin–orbit coupling, which lowers free atoms of Tl, Pb, Bi and Po, the cohesive energy is too high.", "A label such as In1 counts that element's sites, in the structure's order.", "Our list of phases has no other structure of this formula, so none was compared.", "With spin–orbit coupling a gap in r²SCAN is usually too narrow, so it needn't be nearer the real one than the gap without."], "structure": {"cell": {"a": 5.605, "c": 14.685}, "sites": [["Bi", "3a", 0, 0, 0], ["Sc", "3a", 0, 0, 0.4883], ["In", "3a", 0, 0, 0.2759], ["In", "3a", 0, 0, 0.7814], ["O", "9b", 0.0265, 0.6689, 0.5479], ["O", "9b", 0.0344, 0.2954, 0.3859]], "relaxed_in": "r²SCAN", "before_relaxation": {"source": "a calculated one from the Alexandria database", "space_group": "R3", "cell": {"a": 5.661, "c": 14.913}, "sites": [["Bi", "3a", 0, 0, 0], ["Sc", "3a", 0, 0, 0.4903], ["In", "3a", 0, 0, 0.278], ["In", "3a", 0, 0, 0.783], ["O", "9b", 0.0269, 0.6713, 0.5503], ["O", "9b", 0.03, 0.2938, 0.3888]]}}, "values": {"formation_energy_eV_per_atom": -2.133, "energy_above_hull_meV_per_atom": 78, "cohesive_energy_eV_per_atom": 4.95, "band_gap_eV": 3.08, "gap_is_direct": false, "least_direct_gap_eV": 3.28, "density_g_per_cm3": 7.23, "volume_Å3_per_atom": 13.32, "magnetic_order": "none", "formation_energy_with_spin_orbit_eV_per_atom": -2.082, "band_gap_with_spin_orbit_eV": 2.86, "least_direct_gap_with_spin_orbit_eV": 2.91, "dimensions_of_bonding": 3, "is_polar": true, "nearest_neighbours_Å": {"In–O": 2.12, "Sc–O": 2.12, "Bi–O": 2.31}, "neighbours": {"Bi": "6 O (3 at 2.31 and 3 at 2.45 Å) [BiO₆ octahedron, angles 75 to 109°]", "Sc": "6 O (3 at 2.12 and 3 at 2.17 Å) [ScO₆ octahedron, angles 77 to 104°]", "In1": "6 O (3 at 2.15 and 3 at 2.25 Å) [InO₆ octahedron, angles 74 to 104°]", "In2": "6 O (3 at 2.12 and 3 at 2.26 Å) [InO₆ octahedron, angles 80 to 103°]", "O1": "1 Sc at 2.12 Å, 2 In at 2.15 and 2.26 Å and 1 Bi at 2.45 Å", "O2": "2 In at 2.12 and 2.25 Å, 1 Sc at 2.17 Å and 1 Bi at 2.31 Å"}, "shortest_distances_of_other_pairs_Å": {"Sc–In": 3.12, "Bi–In": 3.21, "Bi–Sc": 3.96}, "lowest_mixture_of_other_formulas": [{"formula": "In2O3", "space_group": "Ia-3", "share_of_atoms": 0.5, "formation_energy_eV_per_atom": -1.851, "structure_is_from": "the Materials Project"}, {"formula": "Bi2O3", "space_group": "P2_1/c", "share_of_atoms": 0.25, "formation_energy_eV_per_atom": -1.284, "structure_is_from": "the Materials Project"}, {"formula": "Sc2O3", "space_group": "Ia-3", "share_of_atoms": 0.25, "formation_energy_eV_per_atom": -3.857, "structure_is_from": "the Materials Project"}], "energy_above_that_mixture_meV_per_atom": 78}, "notes_on_the_results": {"notes": ["Through its 6 O, Bi shares a face with 1 In, edges with 3 In, and corners with 6 Sc and 3 In. Through its 6 O, Sc shares a face with 1 In, edges with 3 In, and corners with 6 Bi and 3 In. Through its 6 O, In1 shares a face with 1 Sc, edges with 3 Bi, and corners with 3 Sc and 6 In (In–O–In 130 to 140°). Through its 6 O, In2 shares a face with 1 Bi, edges with 3 Sc, and corners with 3 Bi and 6 In (In–O–In 130 to 140°).", "The formation energy is relative to rhombohedral Bi, hcp Sc (ferromagnetic in r²SCAN, unlike the real metal; the moments lower that metal by about 40 meV per Sc atom), tetragonal In and O₂ molecules.", "No moments survive from a start with parallel spins.", "The band gap is indirect, from a point near k = (0.22, −0.03, 1.33) to Γ. The least direct gap lies at the zone-boundary point k = (0, 0, 1.5). Here k is in the reciprocal axes of the conventional cell.", "Without spin–orbit coupling, a wide gap in r²SCAN of an oxide of Bi is typically within about 10% of the measured edge of absorption."]}, "run_times": {"relaxation_and_ground_state": ["The learned potential PET-MAD, first guess at the structure, which DFT may not use (10 atoms): 15 s on 4 vCPUs (AMD EPYC).", "r²SCAN single point, 3 runs (10 atoms): from 6 s (4×4×4 k-mesh) to 19 s (7×7×7 k-mesh) on 4 vCPUs (AMD EPYC), summing to 38 s.", "r²SCAN relaxation (10 atoms, 4×4×4 k-mesh, 6 steps): 13 s on 4 vCPUs (AMD EPYC).", "r²SCAN single point with band energies, 2 runs (10 atoms, 4×4×4 k-mesh): 15 s (bands at 51 k-points) and 21 s (bands at 89 k-points) on 4 vCPUs (AMD EPYC).", "r²SCAN+SOC single point with band energies, 2 runs (10 atoms, 4×4×4 k-mesh): 9 s (with a search for the band edges over many further k-points) and 10 s (bands at 10 k-points) on 16 vCPUs (AMD EPYC).", "Together these used 12 vCPU-minutes."]}}